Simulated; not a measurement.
{"formula": "La2Mg3Zn3Ge3", "space_group": "P-62m", "property": "Bader charges", "method": {"name": "r²SCAN, with Bader's analysis of the density", "program": "our DFT code", "known_error": "In our tests on over 100 crystals, our DFT code's and VASP's mean charges of an element differed by 0.01 e in the median, and by about 0.3 e at most, in perchlorates, where our DFT code's match a calculation with all the electrons."}, "notes": ["A Bader charge is not an oxidation state: in a salt it's usually smaller, and in an alloy it also counts how the atoms share the space.", "Our own script averages the atoms' charges, and gives any maximum of the density on a bond between two like atoms of a non-metal or metalloid to those atoms.", "Electrons between the atoms, as in an electride, count as an atom's unless the density has a maximum there."], "structure": {"cell": {"a": 7.947, "c": 4.172}, "sites": [["La", "2c", "1/3", "2/3", 0], ["Mg", "3g", 0.2765, 0, 0.5], ["Zn", "3f", 0.8095, 0, 0], ["Ge", "3g", 0.6161, 0, 0.5]], "relaxed_in": "r²SCAN", "starting_structure": "a calculated one, made by putting other elements into a structure from the Materials Project or the Crystallography Open Database and relaxing it with the learned potential PET-OMat"}, "values": {"mean_charges_e": {"La": 1.43, "Mg": 1.53, "Zn": -0.65, "Ge": -1.83}, "mean_basin_volumes_Å3": {"La": 23.8, "Mg": 6.8, "Zn": 22.2, "Ge": 31.2}}, "ground_state": {"method": "r²SCAN", "program": "our DFT code", "energy_above_hull_meV_per_atom": 0, "magnetic_order": "none"}, "run_times": {"this_property": ["Our DFT code, r²SCAN single point with Bader charges (11 atoms, 588 k-points): 45 s on 4 vCPUs (AMD EPYC)."]}}